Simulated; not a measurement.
{"formula": "GaP", "space_group": "F-43m", "property": "point defect", "of": {"defect": "Mg on Ga's site"}, "method": {"name": "DD-RSH-CAM supercell at one k-point, with the atoms relaxed from where r²SCAN left them after a search in PBEsol, and corrected for its size, with r²SCAN's changes of energy in a larger supercell of 128 atoms", "program": "VASP 6.6.1, with our DFT code for the band gap and the permittivities, and pydefect 0.10.1 for the correction", "known_error": "Four deep acceptors' levels were 0.4 to 1.2 eV deeper than measured; those tests had no larger supercell and no relaxation in the hybrid."}, "notes": ["Charges from +1 to −1 were calculated, in a supercell of 54 atoms whose images lie 11.6 Å apart. There, at one mean-value k-point, away from Γ, VASP relaxed eight defect structures with PBEsol, and then, with r²SCAN, the best at each charge that the defect held. A relaxation stops, often at its first step in the second functional, once it is predicted to gain under 4 meV more in the first or 8 meV in the second, and that gain is counted. One that runs out of steps may have up to 50 meV left. The size correction (after Kumagai and Oba) uses a static permittivity of 11.4.", "Only the nearest neighbours are listed, so longer bonds may be left out.", "A shallow level's depth isn't the hybrid's own, since the model takes its mass and permittivity from the study in r²SCAN.", "The remaining notes are on the crystal's structure and ground state.", "The gap in r²SCAN is typically 20 to 30% too narrow, by our tests."], "caution": "Some of these results are doubtful; see the notes after them.", "values": {"host_band_gap_eV": 2.32, "stable_charges": [0, -1], "transition_levels": [{"charges": "0/-1", "above_valence_band_eV": 0.06, "below_conduction_band_eV": 2.26, "kind": "shallow acceptor"}]}, "measured": ["Measured on GaP (F-43m): defect level above the valence band 60 meV (for Mg, acceptor, Ga site, low temperature).", "Measured on GaP (F-43m): defect level above the valence band 0.06 eV (for Mg, acceptor, Ga site).", "Measured on GaP (F-43m): defect level above the valence band 59.9 meV (for Mg, acceptor).", "Measured on GaP (F-43m): defect level above the valence band 60 meV, or 0.06 eV (for Mg, acceptor, Ga site)."], "structure": {"cell": {"a": 5.452}, "sites": [["Ga", "4a", 0, 0, 0], ["P", "4c", 0.25, 0.25, 0.25]], "relaxed_in": "r²SCAN", "starting_structure": "a measured one from the Crystallography Open Database"}, "ground_state": {"method": "r²SCAN", "program": "our DFT code", "energy_above_hull_meV_per_atom": 0, "magnetic_order": "none"}, "notes_on_the_results": {"notes": ["VASP then relaxed the perfect cell and three of the defect's structures in DD-RSH-CAM, on the same lattice. The perfect cell's atoms hardly moved. The valence-band top is the perfect cell's highest level, moved by r²SCAN's step from its k-point to the true top, and the gap of 2.3 eV is DD-RSH-CAM's by our DFT code. DD-RSH-CAM's share of exact exchange falls from 100% at short range to 11% at long range, which is the inverse of the crystal's electronic permittivity, and is half way between at 0.4 Å.", "With r²SCAN, VASP also relaxed the states that are stable or nearly so in a larger supercell, of 128 atoms whose images lie 15.4 Å apart, and corrected them likewise. That changed their energies by −0.04 eV at −1. DD-RSH-CAM wasn't run in that cell, and its energies at those charges are given the same changes.", "As the Fermi level rises through the gap, the defect's charge goes from 0 to −1. (0/−1) is shallow: no deeper state of its hole was found, and a hydrogen-like model with a calculated band mass of 0.57 free-electron masses binds it by roughly 0.059 eV. No positive state was found to be stable in the gap (though the crossing (+1/−1) lies only 0.33 eV inside the valence band).", "Counting from the valence-band top, the study from r²SCAN's energies, in HSE06's gap of 2.3 eV, has (0/−1) shallow, about 0.059 eV from the valence-band top by a hydrogen-like model.", "At a charge of −1, it has 4 P at 2.43 Å, where Ga had 4 P at 2.36 Å.", "At a charge of +1 it can rearrange, but the best such structure that was found misses being stable by 0.73 eV where it comes nearest: it has 4 P at 2.36 to 2.62 Å, where Ga had 4 P at 2.36 Å, and lies 0.7 Å off the site, and one P atom has moved 1.0 Å towards the defect's site.", "In DD-RSH-CAM some of the charge is in a band at a charge of 0, so that state is left out.", "The defect's own relaxation in DD-RSH-CAM gained 0.03 eV at +1 and 0.00 eV at −1.", "These further numbers aren't settled. A state at a charge of 0 isn't counted, since some of the charge is in a band. If it is counted, then by DD-RSH-CAM's own states, at +1, 0 and −1, (0/−1) lies 0.31 eV above the valence-band top. The energy of so spread a hole depends on the cell. At its one k-point, the perfect crystal's highest filled level lies 0.12 eV below the valence-band top, and the hole gains up to 0.19 eV by exchange with itself."]}, "run_times": {"this_property": ["Our DFT code, r²SCAN DFPT permittivity and Born charges with their ground state (2 atoms, 7×7×7 k-mesh, 12×12×12 k-mesh for the density and further k-points of its own for the field's response): 11 s on 4 vCPUs (Intel Xeon 6975P-C).", "Our DFT code, RPA@r²SCAN dielectric matrix at one q-point with its ground state (2 atoms, 2×2×2 k-mesh, 364 empty bands, 150 eV screening cutoff): 1 s on 4 vCPUs (AMD EPYC).", "Our DFT code, DD-RSH-CAM single point (2 atoms, 6×6×6 k-mesh): 6 s on 16 vCPUs (AMD EPYC).", "Our DFT code, DD-RSH-CAM's screened stand-in single point with band energies (2 atoms, 6×6×6 k-mesh, bands at 2 k-points): 9 s on 16 vCPUs (AMD EPYC).", "Our DFT code, r²SCAN single point (2 atoms, 6×6×6 k-mesh): 5 s on 4 vCPUs (Intel Xeon).", "Our DFT code, HSE06 single point with band energies (2 atoms, 6×6×6 k-mesh, bands at 2 k-points): 8 s on 16 vCPUs (AMD EPYC).", "Our DFT code, r²SCAN single point with band energies (2 atoms, 432 k-points, bands at 4 k-points): 2 s on 4 vCPUs (AMD EPYC 9R45).", "Our DFT code, r²SCAN DFPT Γ-point phonons, permittivity and Born charges with their ground state (2 atoms, 7×7×7 k-mesh, 12×12×12 k-mesh for the density and further k-points of its own for the field's response): 9 s on 4 vCPUs (Intel Xeon 6975P-C).", "pydefect, finite-size charge corrections, 10 runs: 2 to 3 s each on 4 vCPUs (AMD EPYC), summing to 23 s.", "Its runs, timed or not, include those on the perfect crystal, and the semilocal search for the defect's structures."]}}